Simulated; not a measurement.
{"film": "amorphous Ga–Zn oxide (Ga:Zn = 1:5)", "defect": "an oxygen vacancy", "method": "Plane-wave PAW DFT in VASP 6.6.1, with the potentials In_d, Ga_d_GW, Zn, O and H, at 450 eV, in a periodic amorphous cell of about 72 metal atoms, made self-consistent at the one k-point (¼, ¼, ¼). Each run begins with a rough one in PBEsol, which in a charged cell gives a BRMIX warning, as it starts from neutral atoms. Every run is a single point at a structure that r²SCAN relaxed in our DFT code, in a cell that a learned potential had quenched. A defect's structure is a minimum from a search about one site. It needn't be the lowest there, nor its charge the stable one. The cell has one defect for about 100 O, and a uniform background cancels any charge. Its O are matched to the perfect film's by the least movement, which also names any vacant site, and a distance from the defect is from the nearest of that site and its H. r²SCAN and LAK are meta-GGAs, and HSE06 is a screened hybrid. A shift is a core electron's binding energy, as XPS sees it, less its element's mean in the perfect cell. An initial-state shift has no hole, and is that of the depth of r²SCAN's 1s level, for the metals too. A shift with the hole comes from the cost in total energy of taking an electron from one atom's O 1s, In 3d, Ga 2p or Zn 2p shell and out of the cell, while the valence electrons relax, without spin, and the atoms and the other core electrons are held. That cost less the 1s level's depth is set against its mean over eight O, or two atoms of that metal, drawn at random from the perfect cell, and the difference is added to the initial-state shift. A defect's cell is aligned with the perfect one on the levels of the half of the atoms that lie furthest from the defect. The atoms described are any hydroxyl's O, the nearest metal to any H on metal and, where electrons are trapped, the nearby metal or pair of metals whose spheres gain most s electrons in r²SCAN. Beside an H, those must also match the metals that hold the electrons in our DFT code. If that leaves no O or no metal, the most changed one is added, which is that within 4 Å whose 1s level the defect moves most, up or down. In, Ga and Zn count as bonded to O within 2.65, 2.35 and 2.5 Å, and to H within 2.45, 2.2 and 2.25, and H to O within 1.3.", "film's_making": "The film is modelled by 7 cubic, periodic and stoichiometric cells of 150 atoms, with no surface and no hydrogen of their own. A learned potential cooled each from a melt, at 30 K/ps from 1,900 to 700 K, at no pressure. Most compositions were cooled more slowly, but those like this one then tend to crystallise. 1 more of this film's cells was dropped for beginning to crystallise. r²SCAN relaxed the cells to zero pressure, though a cube keeps a shear stress of about 1 GPa, and aged them: it put a vacancy (neutral, and +2) or a proton at each O, or a hydride beside each metal atom, relaxed, undid that and relaxed again, and kept any form that was over 0.04 eV lower with no O–O or metal–metal bond. A wider search can still find lower ones. A sputtered or ALD film isn't made so, and its structure may differ.", "known_errors": "An initial-state shift can have the wrong sign beside a defect: in our first 450 or so defects, r²SCAN's hole added 0.4 to 1.0 eV at a hydroxyl, and took 0.3 to 1.0 eV from a metal with trapped electrons, 0.2 ± 0.1 from a hydride's metal and 0.1 ± 0.2 from an O beside a vacancy. Beside a charged defect that was alone, with no free carriers, the shifts would be roughly 0.2 eV higher for each positive charge and lower for each negative one, which can be 100% of them, and that isn't added. The few drawn atoms leave the zero of the shifts with a hole unsure by about 0.04 eV, or 8% of a shift of 0.5 eV. In five defects' cells, a cutoff of 600 eV or four k-points moved r²SCAN's shifts by at most 0.01 eV, or 2% of their mean size. Between gases, such shifts were within about 5% of those of PySCF with all electrons, though each metal had only two or three gases. No larger cell was tried, and no second code has repeated a film.", "lab_check": "Against hydroxyls' measured O 1s shifts in eight crystalline hydroxides and oxyhydroxides, r²SCAN's were 14% (0.16 eV) off on average, mostly too small, which passes our bar of 25%. LAK's and HSE06's were 12% off. In amorphous InGaZnO₄, ZnGa₂O₄ and ZnAl₂O₄, seven separations of O 1s from a metal's line, less the same in that metal's own oxide, were 92% (0.23 eV) off in r²SCAN, which misses that bar, though the sources themselves scatter by 0.1 to 0.3 eV. The shifts of metal–metal bonds in GaSe and InSe had the right sign and were 33% too small, but are too few for a test. No shift at a vacancy or a hydride was checked.", "series": "XPS shifts: oxygen vacancies in amorphous Ga–Zn oxide (Ga:Zn = 1:5)", "cell": {"name": "cell 7, site 124", "atoms_with_no_defect": "Ga12 Zn60 O78", "side_Å": 12.29, "film's_density_g/cm³": 5.27}, "charge": "+2", "metals_about_the_vacant_site_in_the_perfect_film": "Zn4", "atoms_within_4_Å_of_the_defect_or_described_below,_by_their_numbers_in_this_cell,_xyz_in_Å": "the vacant site: 0.00 0.00 0.00; Zn 36: -0.72 0.83 1.62; O 137: -1.93 0.47 -0.02; Zn 31: -1.00 1.14 -1.63; O 108: 0.60 2.07 -1.12; Zn 43: -2.20 -1.40 -0.39; O 116: -0.68 -2.42 -1.28; Zn 40: 0.60 -1.29 -2.47; O 89: 0.94 0.57 2.74; O 131: 2.31 -0.24 -2.07; O 82: -0.62 2.83 1.38; Zn 59: 3.14 -0.96 -0.29; O 143: -0.89 -0.05 -3.19; O 81: 2.09 -2.55 -0.65; Ga 7: 0.57 -3.48 -0.31; Zn 65: 2.08 1.75 -2.29; Ga 11: 0.19 3.56 -0.15; O 110: -2.58 -2.05 1.43; Zn 20: 2.77 0.84 2.31; O 80: -2.39 0.85 2.79; O 87: 3.85 0.56 0.67", "atoms": [{"line": "O 1s of atom 87", "is": "the most changed O within 4 Å", "neighbours_(and_how_many_O_each_metal_has)": "Zn at 1.93 Å (4 O), Zn at 1.98 Å (4 O), Zn at 1.99 Å (3 O), Zn at 2.23 Å (4 O)", "from_the_defect_Å": 3.94, "in_the_perfect_film": "Zn at 1.91 Å (4 O), Zn at 1.93 Å (4 O), Zn at 1.95 Å (4 O)", "moved_from_there_Å": 0.54, "initial-state_shift_in_r²SCAN_eV": 0.53, "of_which_the_change_from_the_perfect_film_eV": 0.82, "shift_with_the_hole_eV": {"r²SCAN": 0.37, "LAK": 0.38, "HSE06": 0.41}}, {"line": "Zn 2p of atom 59", "is": "the most changed metal within 4 Å", "neighbours": "O at 1.93, 1.94, 2.09 and 2.19 Å; nearest metal Zn at 2.80 Å", "from_the_defect_Å": 3.3, "in_the_perfect_film": "O at 1.91, 1.99, 2.00 and 2.03 Å; nearest metal Zn at 2.76 Å", "moved_from_there_Å": 1.32, "initial-state_shift_in_r²SCAN_eV": 0.68, "of_which_the_change_from_the_perfect_film_eV": 0.99, "shift_with_the_hole_eV": {"r²SCAN": 0.63, "LAK": 0.63, "HSE06": 0.68}}], "other_atoms_within_4_Å": {"columns": "the atom (and its neighbours), its distance from the defect in Å, its initial-state shift in r²SCAN, and the change in that from the perfect film, in eV", "rows": ["Zn 36 (4 O) 1.96 0.40 0.73", "O 137 (Zn4, was Zn5) 1.98 0.27 0.40", "Zn 31 (4 O, was 5 O) 2.23 -0.22 0.33", "O 108 (GaZn2) 2.43 -0.03 0.60", "Zn 43 (4 O) 2.64 0.18 0.14", "O 116 (GaZn3) 2.83 0.70 0.40", "Zn 40 (4 O, was 5 O) 2.85 0.36 0.40", "O 89 (Zn4) 2.95 0.55 0.52", "O 131 (Zn4) 3.11 0.44 0.46", "O 82 (GaZn3) 3.21 0.13 0.26", "O 143 (Zn4) 3.31 0.31 0.61", "O 81 (GaZn2, was GaZn3) 3.37 0.07 0.20", "Ga 7 (4 O) 3.54 0.36 0.25", "Zn 65 (4 O) 3.56 0.00 0.43", "Ga 11 (4 O) 3.57 0.07 0.31", "O 110 (GaZn3) 3.59 -0.02 -0.53", "Zn 20 (4 O) 3.70 0.93 0.63", "O 80 (Zn4) 3.77 0.10 0.19"]}, "initial-state_shifts_in_r²SCAN_of_the_cell's_77_O": {"mean_change_from_the_perfect_film_of_the_11_within_4_Å_eV": 0.36, "greatest_eV": {"here": 0.91, "at_the_same_sites_in_the_perfect_film": 0.79}, "number_over_+0.8_eV": {"here": 1, "at_the_same_sites_in_the_perfect_film": 0}}, "rough_addition_to_the_shifts_beside_the_defect_if_it_were_alone,_with_no_background_or_free_carriers,_as_a_point_charge_in_the_film's_calculated_static_permittivity_eV": 0.49, "mean_seconds_for_one_hole_on_16_vCPUs,_with_the_last_two_starting_from_r²SCAN's_orbitals": {"the start in PBEsol": 199, "r²SCAN": 234, "LAK": 298, "HSE06": 2174}, "run_times": ["r²SCAN ground state, with core levels and field gradients, in VASP, 2 runs (149 to 150 atoms): 469 to 501 s each on 16 vCPUs (Intel Xeon).", "single points with a core hole in r²SCAN, then LAK, then HSE06, in VASP, 2 runs (149 atoms): 2,652 to 3,161 s each on 16 vCPUs (AMD EPYC).", "LAK ground state, with core levels and field gradients, in VASP (149 atoms): 326 s on 16 vCPUs (AMD EPYC).", "HSE06 ground state, with core levels and field gradients, in VASP (149 atoms): 1,768 s on 16 vCPUs (AMD EPYC)."]}